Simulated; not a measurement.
{"material": "amorphous Si₃N₄ on GaSb", "family": "amorphous insulators on silicon, germanium and other cubic channels", "design": {"channel": "GaSb", "host": "Si", "guest": null, "share": 0.2, "nitrogen": 1}, "what": "one periodic stack of amorphous Si₃N₄ and GaSb(001), with two interfaces", "formula": "Ga48N124Sb40Si87", "method": "A stack is periodic, with two abrupt interfaces on GaSb(001), and has no native oxide, interlayer, hydrogen or fixed charge. Both of the channel's faces end in Ga. The insulator has just enough extra anions to take the electrons of the faces' cut bonds. The insulator was melted and quenched between the faces by the learned potential PET-MAD, with every mass set to 25 u, under restraints that keep the channel whole, its back bonds free of anions, the anions apart and the film unpolarised. Then r²SCAN relaxed it for up to about eight steps at one k-point, with the channel's inner planes held, and lined up the two sides by the potentials at their atoms. The insulator's edges are medians over 4 cells of the glass alone, which PET-MAD quenched and r²SCAN relaxed. They are from PBE0 with 1/ε∞ of exact exchange, in one snapshot of PET-MAD's zero-point and 300 K vibrations. The channel's edges are HSE06's at r²SCAN's lattice, with the valence edge raised as spin–orbit coupling raises r²SCAN's. The code is our DFT code, but for the channel's lattice and spin–orbit shift and the glass's ε∞, which are VASP's.", "check_against_measurements": {"summary": "This method failed its check, against internal photoemission from one group on 12 channels and photoemission from seven groups on silicon. Between channels, a change in the insulator's conduction edge over the channel's valence edge was 0.68 eV off (root mean square), where 0.5 was allowed and predicting no change gives 0.70. A change of insulator was 0.69 eV off for electrons, against 0.64, and 0.87 for holes, against 0.92. Without silica, both were about twice as far off as predicting no change. Against internal photoemission, the conduction edges of insulators other than silica lay 0.5 eV too low on silicon, on average, and 0.5 eV too high on germanium. Barriers for holes were 0.7 eV too high on average, and Al₂O₃'s and HfO₂'s on silicon 0.9 to 2.3 eV too high. Nine of the alloy channels weren't compared, SiGe among them. The channel's gap, which the barrier for electrons subtracts, is unchecked, as are the density, the permittivity and the bonds.", "properties": {}}, "caveats": ["The potential feels no long-range field, and it sets where the ions near the interface end up, and so the interface's dipole. Melting eight pairs again in r²SCAN moved their mean barriers by up to 0.7 eV, and the standard errors leave that out.", "A stack has a gap if r²SCAN gives it over 0.3 eV at its one k-point. The others are averaged in, and the mean is unsound if they are the majority.", "By our own rule, a cell is partly crystallised if its cations' strongest Bragg peak is over half a perfect crystal's. Glassy ones have 0.15 to 0.4 of it, and some lie between.", "The hybrid's gaps of these glasses can miss those of real films by about 2 eV either way. Silica's is 9.9 eV against a measured 8.9 (Afanas'ev and Stesmans, 2000)."], "this_stack": {"electron_barrier_ev": 1.948, "hole_barrier_ev": 2.19, "r2scan_gap_at_one_k_point_ev": 1.066}, "mean_of_all_stacks": {"electron_barrier_ev": null, "hole_barrier_ev": null, "percent_with_a_gap": 40.0}, "partly_crystallised": false, "strongest_bragg_peak_of_the_cations": 0.187, "mean_atom_of_the_channel_faces": {"bonds_to_insulator_anions": 1.688, "bonds_to_insulator_cations": 0.438, "bonds_along_the_face": 0.0, "share_with_under_four_bonds": 0.5}, "largest_force_left_ev_angstrom": 0.119, "quench_ps": 13.8, "structure_from_learned_potential": {"lattice_angstrom": [[12.272, 0.0, 0.0], [0.0, 12.272, 0.0], [0.0, 0.0, 33.824]], "sites_fractional": [["Ga", 0.0266, 0.979, 0.4535], ["Ga", 0.236, 0.2564, 0.4402], ["Ga", 0.9575, 0.5121, 0.4675], ["Ga", 0.2473, 0.7191, 0.4449], ["Ga", 0.5407, 0.04, 0.432], ["Ga", 0.7576, 0.23, 0.4358], ["Ga", 0.5829, 0.493, 0.4823], ["Ga", 0.7318, 0.7458, 0.4655], ["Sb", 0.1071, 0.3994, 0.4104], ["Sb", 0.3732, 0.1354, 0.4014], ["Sb", 0.1463, 0.8711, 0.4042], ["Sb", 0.3976, 0.6, 0.414], ["Sb", 0.6328, 0.3899, 0.4118], ["Sb", 0.9014, 0.1056, 0.4038], ["Sb", 0.6271, 0.8618, 0.408], ["Sb", 0.8674, 0.6388, 0.4122], ["Ga", 0.0061, 0.255, 0.3627], ["Ga", 0.2546, 0.0023, 0.3589], ["Ga", 0.0017, 0.7505, 0.3638], ["Ga", 0.2543, 0.5064, 0.3646], ["Ga", 0.5092, 0.2643, 0.3625], ["Ga", 0.7527, 0.9953, 0.363], ["Ga", 0.4919, 0.74, 0.3643], ["Ga", 0.7547, 0.5093, 0.364], ["Sb", 0.125, 0.125, 0.3175], ["Sb", 0.375, 0.375, 0.3175], ["Sb", 0.125, 0.625, 0.3175], ["Sb", 0.375, 0.875, 0.3175], ["Sb", 0.625, 0.125, 0.3175], ["Sb", 0.875, 0.375, 0.3175], ["Sb", 0.625, 0.625, 0.3175], ["Sb", 0.875, 0.875, 0.3175], ["Ga", 0.0, 0.0, 0.2721], ["Ga", 0.25, 0.25, 0.2721], ["Ga", 0.0, 0.5, 0.2721], ["Ga", 0.25, 0.75, 0.2721], ["Ga", 0.5, 0.0, 0.2721], ["Ga", 0.75, 0.25, 0.2721], ["Ga", 0.5, 0.5, 0.2721], ["Ga", 0.75, 0.75, 0.2721], ["Sb", 0.125, 0.375, 0.2268], ["Sb", 0.375, 0.125, 0.2268], ["Sb", 0.125, 0.875, 0.2268], ["Sb", 0.375, 0.625, 0.2268], ["Sb", 0.625, 0.375, 0.2268], ["Sb", 0.875, 0.125, 0.2268], ["Sb", 0.625, 0.875, 0.2268], ["Sb", 0.875, 0.625, 0.2268], ["Ga", 0.0, 0.25, 0.1814], ["Ga", 0.25, 0.0, 0.1814], ["Ga", 0.0, 0.75, 0.1814], ["Ga", 0.25, 0.5, 0.1814], ["Ga", 0.5, 0.25, 0.1814], ["Ga", 0.75, 0.0, 0.1814], ["Ga", 0.5, 0.75, 0.1814], ["Ga", 0.75, 0.5, 0.1814], ["Sb", 0.125, 0.125, 0.1361], ["Sb", 0.375, 0.375, 0.1361], ["Sb", 0.125, 0.625, 0.1361], ["Sb", 0.375, 0.875, 0.1361], ["Sb", 0.625, 0.125, 0.1361], ["Sb", 0.875, 0.375, 0.1361], ["Sb", 0.625, 0.625, 0.1361], ["Sb", 0.875, 0.875, 0.1361], ["Ga", 0.9941, 0.0108, 0.0882], ["Ga", 0.2509, 0.2431, 0.0909], ["Ga", 0.9933, 0.5078, 0.0916], ["Ga", 0.25, 0.7508, 0.0919], ["Ga", 0.4873, 0.0117, 0.0898], ["Ga", 0.7358, 0.2645, 0.0887], ["Ga", 0.5063, 0.5002, 0.0892], ["Ga", 0.7443, 0.7561, 0.0895], ["Sb", 0.121, 0.3794, 0.052], ["Sb", 0.3552, 0.1168, 0.0412], ["Sb", 0.1418, 0.8867, 0.0462], ["Sb", 0.3827, 0.6387, 0.0458], ["Sb", 0.6312, 0.3982, 0.0385], ["Sb", 0.8642, 0.1447, 0.0419], ["Sb", 0.6161, 0.8853, 0.0454], ["Sb", 0.8725, 0.6333, 0.0425], ["Ga", 0.9706, 0.3057, 0.0027], ["Ga", 0.269, 0.9419, 0.983], ["Ga", 0.0127, 0.7625, 0.0064], ["Ga", 0.2852, 0.4703, 0.0163], ["Ga", 0.4725, 0.2736, 0.0085], ["Ga", 0.6907, 0.0561, 0.0057], ["Ga", 0.4824, 0.7814, 0.9958], ["Ga", 0.8191, 0.5271, 0.9764], ["Si", 0.1945, 0.5329, 0.8932], ["N", 0.2947, 0.4751, 0.7871], ["N", 0.2794, 0.4531, 0.5327], ["N", 0.8541, 0.9286, 0.6586], ["N", 0.3254, 0.5596, 0.876], ["Si", 0.7295, 0.2532, 0.7038], ["N", 0.735, 0.3979, 0.864], ["N", 0.9442, 0.4987, 0.7389], ["N", 0.6459, 0.1273, 0.4507], ["N", 0.9716, 0.6173, 0.5108], ["N", 0.2978, 0.6346, 0.7332], ["Si", 0.5463, 0.8989, 0.6068], ["N", 0.1114, 0.369, 0.7796], ["Si", 0.9612, 0.5873, 0.7769], ["N", 0.9506, 0.3964, 0.8886], ["Si", 0.251, 0.6099, 0.5293], ["Si", 0.2133, 0.6893, 0.7711], ["N", 0.5382, 0.9186, 0.8921], ["N", 0.0963, 0.1281, 0.8943], ["Si", 0.0238, 0.3866, 0.9345], ["Si", 0.7613, 0.5087, 0.8289], ["N", 0.6063, 0.8378, 0.8189], ["N", 0.3025, 0.005, 0.7372], ["N", 0.2845, 0.1989, 0.9418], ["N", 0.1751, 0.6415, 0.5699], ["N", 0.4925, 0.4223, 0.8448], ["Si", 0.3599, 0.3154, 0.68], ["Si", 0.1698, 0.8623, 0.8053], ["N", 0.7973, 0.3598, 0.6129], ["N", 0.6955, 0.0266, 0.9418], ["Si", 0.0907, 0.0765, 0.848], ["Si", 0.1172, 0.7619, 0.5885], ["N", 0.7048, 0.0438, 0.7808], ["N", 0.441, 0.7982, 0.6044], ["Si", 0.3974, 0.2294, 0.7656], ["N", 0.9931, 0.4713, 0.5807], ["N", 0.1053, 0.5961, 0.7787], ["Si", 0.2435, 0.1261, 0.7221], ["Si", 0.749, 0.2242, 0.6176], ["N", 0.0957, 0.9097, 0.6867], ["Si", 0.8435, 0.3099, 0.8756], ["N", 0.852, 0.1308, 0.6212], ["Si", 0.4083, 0.4982, 0.5481], ["N", 0.7876, 0.5835, 0.5641], ["N", 0.9173, 0.7443, 0.6918], ["N", 0.0604, 0.8204, 0.5486], ["N", 0.1535, 0.2526, 0.5586], ["N", 0.7489, 0.603, 0.7117], ["Si", 0.1588, 0.236, 0.7875], ["N", 0.6883, 0.0258, 0.5275], ["Si", 0.6114, 0.1617, 0.7752], ["N", 0.3172, 0.1034, 0.8789], ["N", 0.7431, 0.8085, 0.8922], ["N", 0.2971, 0.1906, 0.8001], ["Si", 0.0994, 0.5629, 0.6011], ["N", 0.213, 0.854, 0.6067], ["N", 0.3912, 0.8723, 0.9625], ["Si", 0.4818, 0.8794, 0.8466], ["N", 0.1908, 0.4869, 0.6264], ["N", 0.8875, 0.7025, 0.7666], ["N", 0.2481, 0.0368, 0.5429], ["Si", 0.1481, 0.3797, 0.6566], ["N", 0.1913, 0.8217, 0.7556], ["Si", 0.9971, 0.9292, 0.5261], ["Si", 0.6021, 0.3948, 0.7541], ["N", 0.392, 0.6372, 0.5338], ["N", 0.9894, 0.3012, 0.7094], ["N", 0.5284, 0.5113, 0.9191], ["N", 0.0693, 0.0412, 0.6074], ["Si", 0.674, 0.9313, 0.8998], ["Si", 0.1999, 0.9915, 0.5901], ["Si", 0.9058, 0.5318, 0.5434], ["Si", 0.822, 0.0488, 0.7471], ["Si", 0.579, 0.8252, 0.7037], ["N", 0.1631, 0.4342, 0.9298], ["Si", 0.7298, 0.1277, 0.8352], ["Si", 0.9175, 0.8309, 0.7808], ["N", 0.6408, 0.1438, 0.6046], ["N", 0.5416, 0.7347, 0.9449], ["N", 0.8911, 0.9769, 0.5556], ["Si", 0.0384, 0.929, 0.933], ["N", 0.1701, 0.6759, 0.8986], ["N", 0.8568, 0.2066, 0.9114], ["N", 0.6038, 0.6672, 0.5745], ["N", 0.0718, 0.1949, 0.8224], ["Si", 0.6143, 0.5787, 0.6942], ["N", 0.4896, 0.0127, 0.5744], ["Si", 0.3877, 0.2093, 0.9038], ["N", 0.8948, 0.9221, 0.7413], ["Si", 0.5104, 0.3004, 0.5498], ["N", 0.5387, 0.3363, 0.5961], ["N", 0.36, 0.3495, 0.9009], ["N", 0.8965, 0.4197, 0.5106], ["Si", 0.2254, 0.8937, 0.7142], ["N", 0.6621, 0.6192, 0.49], ["N", 0.3293, 0.8363, 0.685], ["N", 0.0219, 0.8637, 0.887], ["N", 0.9408, 0.6383, 0.8924], ["Si", 0.0044, 0.1773, 0.7252], ["Si", 0.4628, 0.6721, 0.5798], ["N", 0.6216, 0.2129, 0.8234], ["N", 0.0569, 0.0482, 0.5055], ["Si", 0.7569, 0.9173, 0.5467], ["N", 0.6586, 0.2696, 0.6584], ["Si", 0.9216, 0.4205, 0.6254], ["N", 0.5202, 0.6943, 0.6983], ["N", 0.191, 0.9906, 0.8277], ["N", 0.7382, 0.6067, 0.9373], ["N", 0.5228, 0.9061, 0.7427], ["Si", 0.4106, 0.4252, 0.8052], ["N", 0.3794, 0.233, 0.5504], ["N", 0.3542, 0.3737, 0.9839], ["Si", 0.2159, 0.0992, 0.9174], ["Si", 0.5852, 0.1263, 0.942], ["N", 0.0313, 0.6816, 0.6187], ["N", 0.3242, 0.246, 0.7233], ["Si", 0.9769, 0.5159, 0.8626], ["N", 0.9376, 0.4365, 0.9711], ["Si", 0.9426, 0.1528, 0.8121], ["Si", 0.3125, 0.0642, 0.8308], ["N", 0.0323, 0.8422, 0.8081], ["Si", 0.1608, 0.1313, 0.5214], ["N", 0.5203, 0.179, 0.9058], ["Si", 0.8465, 0.4997, 0.7038], ["Si", 0.858, 0.0668, 0.6657], ["Si", 0.2643, 0.3091, 0.5341], ["Si", 0.7253, 0.7809, 0.8413], ["Si", 0.6236, 0.3569, 0.8349], ["N", 0.4142, 0.9707, 0.8141], ["N", 0.8375, 0.2186, 0.8341], ["N", 0.6696, 0.4437, 0.7962], ["N", 0.1797, 0.6826, 0.4922], ["Si", 0.4318, 0.4671, 0.8894], ["N", 0.6542, 0.5352, 0.6436], ["N", 0.9357, 0.0303, 0.9363], ["N", 0.9834, 0.0897, 0.6852], ["N", 0.2227, 0.2289, 0.4924], ["N", 0.9819, 0.8505, 0.4831], ["N", 0.7817, 0.3825, 0.6931], ["Si", 0.3251, 0.5315, 0.6365], ["Si", 0.7066, 0.6197, 0.6065], ["Si", 0.4572, 0.8271, 0.9206], ["Si", 0.2748, 0.4977, 0.7227], ["Si", 0.4262, 0.9927, 0.7615], ["Si", 0.6803, 0.1407, 0.4987], ["N", 0.7489, 0.796, 0.5202], ["N", 0.7861, 0.7224, 0.6291], ["N", 0.3937, 0.791, 0.8755], ["N", 0.9035, 0.5313, 0.656], ["Si", 0.6375, 0.8923, 0.7724], ["N", 0.1547, 0.4422, 0.7049], ["N", 0.0417, 0.258, 0.9549], ["Si", 0.0463, 0.309, 0.5808], ["N", 0.6855, 0.8995, 0.5909], ["N", 0.6573, 0.2635, 0.7452], ["Si", 0.0464, 0.7364, 0.5065], ["Si", 0.9137, 0.6738, 0.6476], ["Si", 0.2873, 0.6998, 0.8664], ["N", 0.9416, 0.2262, 0.5598], ["N", 0.6088, 0.879, 0.6569], ["Si", 0.8126, 0.0752, 0.9153], ["Si", 0.6977, 0.6693, 0.5357], ["Si", 0.8764, 0.2882, 0.5214], ["N", 0.1692, 0.9851, 0.943], ["Si", 0.042, 0.7329, 0.9073], ["N", 0.3059, 0.0661, 0.6096], ["Si", 0.5455, 0.2351, 0.6281], ["Si", 0.9902, 0.1608, 0.9257], ["N", 0.032, 0.3309, 0.6311], ["Si", 0.7967, 0.6705, 0.8973], ["N", 0.9604, 0.0334, 0.8394], ["Si", 0.7035, 0.4062, 0.6504], ["N", 0.3182, 0.6631, 0.6514], ["N", 0.5053, 0.4237, 0.5232], ["N", 0.2511, 0.2903, 0.6486], ["Si", 0.9527, 0.8794, 0.6951], ["N", 0.582, 0.1597, 0.9889], ["N", 0.5728, 0.4656, 0.715], ["N", 0.9145, 0.1388, 0.7634], ["N", 0.7742, 0.115, 0.7026], ["Si", 0.3211, 0.7972, 0.6344], ["N", 0.2111, 0.0928, 0.6748], ["Si", 0.0912, 0.0345, 0.6612], ["N", 0.795, 0.2198, 0.4925], ["N", 0.5841, 0.1966, 0.529], ["N", 0.0225, 0.7974, 0.9536], ["N", 0.4852, 0.1215, 0.7613], ["Si", 0.8073, 0.7207, 0.7255], ["N", 0.9035, 0.5216, 0.8192], ["N", 0.1153, 0.5016, 0.852], ["N", 0.6988, 0.8138, 0.7342], ["N", 0.7352, 0.6393, 0.8502], ["Si", 0.3738, 0.7013, 0.6966], ["Si", 0.9387, 0.0867, 0.5845], ["Si", 0.3684, 0.0928, 0.5654], ["Si", 0.6022, 0.087, 0.5611], ["Si", 0.0459, 0.3995, 0.7346], ["Si", 0.2993, 0.1605, 0.644], ["N", 0.4157, 0.5423, 0.5979], ["Si", 0.7424, 0.8576, 0.6362], ["N", 0.7415, 0.0333, 0.8719], ["N", 0.3593, 0.4577, 0.6821], ["N", 0.2447, 0.7416, 0.8192], ["Si", 0.597, 0.6136, 0.9336], ["N", 0.4748, 0.3444, 0.773], ["Si", 0.1581, 0.4825, 0.8039], ["N", 0.1296, 0.1564, 0.7469], ["Si", 0.9532, 0.8975, 0.8455], ["Si", 0.2776, 0.3409, 0.943], ["N", 0.4329, 0.2075, 0.6564], ["N", 0.8332, 0.8527, 0.8214]]}, "structure_after_r2scan": {"lattice_angstrom": [[12.272, 0.0, 0.0], [0.0, 12.272, 0.0], [0.0, 0.0, 33.824]], "sites_fractional": [["Ga", 0.0234, 0.9682, 0.4541], ["Ga", 0.2348, 0.2492, 0.4409], ["Ga", 0.9589, 0.5013, 0.4683], ["Ga", 0.2461, 0.7126, 0.4463], ["Ga", 0.537, 0.0311, 0.4329], ["Ga", 0.7546, 0.2195, 0.4371], ["Ga", 0.58, 0.4821, 0.4823], ["Ga", 0.7294, 0.7343, 0.4659], ["Sb", 0.1073, 0.3947, 0.4119], ["Sb", 0.3735, 0.1317, 0.4018], ["Sb", 0.1479, 0.8668, 0.4049], ["Sb", 0.3971, 0.5973, 0.4139], ["Sb", 0.6366, 0.3826, 0.4127], ["Sb", 0.9003, 0.0997, 0.4045], ["Sb", 0.6261, 0.8547, 0.4091], ["Sb", 0.8678, 0.6326, 0.4138], ["Ga", 0.0037, 0.2517, 0.3631], ["Ga", 0.2533, 0.001, 0.359], ["Ga", 0.9998, 0.7482, 0.3643], ["Ga", 0.2529, 0.505, 0.3645], ["Ga", 0.509, 0.2631, 0.3629], ["Ga", 0.7494, 0.9916, 0.3634], ["Ga", 0.4906, 0.7385, 0.3639], ["Ga", 0.7539, 0.5074, 0.3641], ["Sb", 0.125, 0.125, 0.3175], ["Sb", 0.375, 0.375, 0.3175], ["Sb", 0.125, 0.625, 0.3175], ["Sb", 0.375, 0.875, 0.3175], ["Sb", 0.625, 0.125, 0.3175], ["Sb", 0.875, 0.375, 0.3175], ["Sb", 0.625, 0.625, 0.3175], ["Sb", 0.875, 0.875, 0.3175], ["Ga", 0.0, 0.0, 0.2721], ["Ga", 0.25, 0.25, 0.2721], ["Ga", 0.0, 0.5, 0.2721], ["Ga", 0.25, 0.75, 0.2721], ["Ga", 0.5, 0.0, 0.2721], ["Ga", 0.75, 0.25, 0.2721], ["Ga", 0.5, 0.5, 0.2721], ["Ga", 0.75, 0.75, 0.2721], ["Sb", 0.125, 0.375, 0.2268], ["Sb", 0.375, 0.125, 0.2268], ["Sb", 0.125, 0.875, 0.2268], ["Sb", 0.375, 0.625, 0.2268], ["Sb", 0.625, 0.375, 0.2268], ["Sb", 0.875, 0.125, 0.2268], ["Sb", 0.625, 0.875, 0.2268], ["Sb", 0.875, 0.625, 0.2268], ["Ga", 0.0, 0.25, 0.1814], ["Ga", 0.25, 0.0, 0.1814], ["Ga", 0.0, 0.75, 0.1814], ["Ga", 0.25, 0.5, 0.1814], ["Ga", 0.5, 0.25, 0.1814], ["Ga", 0.75, 0.0, 0.1814], ["Ga", 0.5, 0.75, 0.1814], ["Ga", 0.75, 0.5, 0.1814], ["Sb", 0.125, 0.125, 0.1361], ["Sb", 0.375, 0.375, 0.1361], ["Sb", 0.125, 0.625, 0.1361], ["Sb", 0.375, 0.875, 0.1361], ["Sb", 0.625, 0.125, 0.1361], ["Sb", 0.875, 0.375, 0.1361], ["Sb", 0.625, 0.625, 0.1361], ["Sb", 0.875, 0.875, 0.1361], ["Ga", 0.9953, 0.0092, 0.0886], ["Ga", 0.2518, 0.2423, 0.091], ["Ga", 0.9944, 0.5068, 0.092], ["Ga", 0.2507, 0.7493, 0.0921], ["Ga", 0.4885, 0.0093, 0.09], ["Ga", 0.7377, 0.2622, 0.0887], ["Ga", 0.5077, 0.499, 0.0891], ["Ga", 0.746, 0.7544, 0.0895], ["Sb", 0.1191, 0.3756, 0.0521], ["Sb", 0.354, 0.112, 0.0414], ["Sb", 0.1402, 0.8836, 0.0463], ["Sb", 0.3814, 0.634, 0.0459], ["Sb", 0.6314, 0.3942, 0.0378], ["Sb", 0.8635, 0.1381, 0.0425], ["Sb", 0.6146, 0.8795, 0.0456], ["Sb", 0.8704, 0.6266, 0.0428], ["Ga", 0.9705, 0.2955, 0.0041], ["Ga", 0.2649, 0.9288, 0.9828], ["Ga", 0.0115, 0.755, 0.008], ["Ga", 0.284, 0.4651, 0.0165], ["Ga", 0.4722, 0.2676, 0.0092], ["Ga", 0.6901, 0.0493, 0.0068], ["Ga", 0.4823, 0.773, 0.9967], ["Ga", 0.816, 0.5146, 0.9779], ["Si", 0.1924, 0.5214, 0.8941], ["N", 0.2922, 0.4671, 0.7904], ["N", 0.2748, 0.442, 0.5331], ["N", 0.8488, 0.9169, 0.66], ["N", 0.3239, 0.5489, 0.878], ["Si", 0.7251, 0.2425, 0.7047], ["N", 0.7332, 0.3858, 0.8647], ["N", 0.9406, 0.4863, 0.7402], ["N", 0.6421, 0.1182, 0.4521], ["N", 0.9689, 0.6069, 0.5117], ["N", 0.2945, 0.6226, 0.7341], ["Si", 0.5424, 0.8874, 0.6075], ["N", 0.1099, 0.3575, 0.7804], ["Si", 0.958, 0.5754, 0.7779], ["N", 0.9479, 0.3852, 0.8899], ["Si", 0.2466, 0.5981, 0.5297], ["Si", 0.2105, 0.6775, 0.7721], ["N", 0.5362, 0.9062, 0.8928], ["N", 0.0942, 0.1197, 0.8953], ["Si", 0.0213, 0.3754, 0.9357], ["Si", 0.7585, 0.4968, 0.8298], ["N", 0.6038, 0.8259, 0.8201], ["N", 0.3001, 0.9933, 0.738], ["N", 0.2822, 0.1883, 0.9429], ["N", 0.1716, 0.6306, 0.5707], ["N", 0.4905, 0.411, 0.8462], ["Si", 0.3557, 0.3032, 0.6805], ["Si", 0.1673, 0.8511, 0.8061], ["N", 0.794, 0.3485, 0.614], ["N", 0.694, 0.0159, 0.9429], ["Si", 0.089, 0.0659, 0.8491], ["Si", 0.1129, 0.7501, 0.5893], ["N", 0.7027, 0.0358, 0.7827], ["N", 0.4376, 0.7855, 0.6054], ["Si", 0.3941, 0.2182, 0.7664], ["N", 0.9889, 0.4624, 0.5819], ["N", 0.1019, 0.5849, 0.7798], ["Si", 0.2408, 0.114, 0.7226], ["Si", 0.7462, 0.2125, 0.6182], ["N", 0.092, 0.8976, 0.6882], ["Si", 0.8415, 0.2979, 0.8765], ["N", 0.849, 0.1194, 0.6224], ["Si", 0.4044, 0.4865, 0.5483], ["N", 0.7844, 0.5738, 0.5649], ["N", 0.9135, 0.7325, 0.6929], ["N", 0.0563, 0.8095, 0.5497], ["N", 0.1494, 0.2402, 0.5596], ["N", 0.7453, 0.5903, 0.7132], ["Si", 0.1567, 0.2242, 0.7882], ["N", 0.6849, 0.015, 0.5288], ["Si", 0.6077, 0.1524, 0.7762], ["N", 0.3151, 0.0937, 0.8797], ["N", 0.741, 0.7975, 0.8933], ["N", 0.2946, 0.1787, 0.8011], ["Si", 0.0956, 0.5513, 0.6016], ["N", 0.209, 0.8421, 0.6078], ["N", 0.3899, 0.862, 0.9637], ["Si", 0.479, 0.8678, 0.8474], ["N", 0.187, 0.4749, 0.6268], ["N", 0.8843, 0.6909, 0.7677], ["N", 0.2436, 0.0249, 0.5431], ["Si", 0.1431, 0.3679, 0.6571], ["N", 0.1916, 0.8106, 0.7568], ["Si", 0.9922, 0.9177, 0.527], ["Si", 0.5971, 0.3845, 0.7552], ["N", 0.3875, 0.6257, 0.5344], ["N", 0.9886, 0.2892, 0.7104], ["N", 0.5267, 0.4998, 0.9207], ["N", 0.0654, 0.0283, 0.6083], ["Si", 0.6718, 0.921, 0.9005], ["Si", 0.1956, 0.9791, 0.5903], ["Si", 0.9028, 0.5217, 0.5442], ["Si", 0.8189, 0.0385, 0.7481], ["Si", 0.575, 0.8136, 0.7046], ["N", 0.1611, 0.4229, 0.931], ["Si", 0.7271, 0.1157, 0.8352], ["Si", 0.9142, 0.8193, 0.7817], ["N", 0.6376, 0.1318, 0.6059], ["N", 0.5391, 0.7236, 0.946], ["N", 0.8867, 0.9645, 0.557], ["Si", 0.0363, 0.9172, 0.9334], ["N", 0.1679, 0.6645, 0.8997], ["N", 0.854, 0.1957, 0.9129], ["N", 0.6002, 0.6555, 0.5752], ["N", 0.0701, 0.1831, 0.823], ["Si", 0.6114, 0.5665, 0.6951], ["N", 0.4857, 0.0012, 0.5755], ["Si", 0.3857, 0.1985, 0.905], ["N", 0.8899, 0.9105, 0.7423], ["Si", 0.5051, 0.2887, 0.5501], ["N", 0.531, 0.3235, 0.5967], ["N", 0.3598, 0.339, 0.9029], ["N", 0.8959, 0.4088, 0.512], ["Si", 0.2223, 0.8825, 0.7149], ["N", 0.6575, 0.6092, 0.4909], ["N", 0.3255, 0.8242, 0.6856], ["N", 0.0167, 0.8508, 0.888], ["N", 0.9387, 0.6258, 0.8939], ["Si", 0.0026, 0.1651, 0.726], ["Si", 0.4593, 0.6606, 0.58], ["N", 0.6193, 0.2023, 0.8246], ["N", 0.0505, 0.0373, 0.5068], ["Si", 0.7529, 0.9059, 0.5476], ["N", 0.6541, 0.2589, 0.6592], ["Si", 0.9179, 0.4106, 0.6258], ["N", 0.5168, 0.6829, 0.6995], ["N", 0.1892, 0.9787, 0.8292], ["N", 0.7363, 0.5962, 0.9386], ["N", 0.5191, 0.8935, 0.7439], ["Si", 0.4071, 0.4145, 0.807], ["N", 0.3744, 0.2209, 0.5503], ["N", 0.3511, 0.3636, 0.9857], ["Si", 0.2137, 0.0892, 0.918], ["Si", 0.585, 0.1172, 0.943], ["N", 0.0279, 0.6698, 0.6197], ["N", 0.3214, 0.2345, 0.7242], ["Si", 0.9744, 0.5048, 0.8636], ["N", 0.9365, 0.4258, 0.9727], ["Si", 0.9408, 0.1417, 0.8132], ["Si", 0.3103, 0.0531, 0.8317], ["N", 0.0297, 0.833, 0.8085], ["Si", 0.1555, 0.1193, 0.5217], ["N", 0.5179, 0.1676, 0.907], ["Si", 0.8436, 0.4876, 0.7047], ["Si", 0.8543, 0.0553, 0.6668], ["Si", 0.2588, 0.297, 0.5342], ["Si", 0.7231, 0.7691, 0.8424], ["Si", 0.6203, 0.3458, 0.836], ["N", 0.4121, 0.9597, 0.8151], ["N", 0.8356, 0.2068, 0.8352], ["N", 0.6651, 0.434, 0.7974], ["N", 0.1759, 0.6724, 0.4929], ["Si", 0.4305, 0.4558, 0.8905], ["N", 0.6514, 0.5238, 0.6447], ["N", 0.9341, 0.0191, 0.9374], ["N", 0.9803, 0.0769, 0.6862], ["N", 0.2158, 0.2182, 0.4928], ["N", 0.9796, 0.8397, 0.4839], ["N", 0.7783, 0.3706, 0.6942], ["Si", 0.3214, 0.5199, 0.6363], ["Si", 0.7029, 0.6082, 0.6072], ["Si", 0.455, 0.8158, 0.9215], ["Si", 0.2702, 0.4888, 0.7207], ["Si", 0.4234, 0.982, 0.7624], ["Si", 0.6763, 0.1298, 0.4997], ["N", 0.7451, 0.7853, 0.5211], ["N", 0.782, 0.7103, 0.6306], ["N", 0.3908, 0.7798, 0.8765], ["N", 0.9002, 0.5199, 0.6572], ["Si", 0.6336, 0.8782, 0.7732], ["N", 0.1499, 0.4333, 0.7052], ["N", 0.0397, 0.2466, 0.9563], ["Si", 0.0421, 0.2941, 0.582], ["N", 0.6814, 0.8875, 0.592], ["N", 0.6536, 0.2538, 0.7463], ["Si", 0.0434, 0.726, 0.5071], ["Si", 0.91, 0.6623, 0.6485], ["Si", 0.2847, 0.688, 0.8675], ["N", 0.9371, 0.2141, 0.5612], ["N", 0.6049, 0.8677, 0.6579], ["Si", 0.8109, 0.064, 0.9159], ["Si", 0.694, 0.6585, 0.5362], ["Si", 0.8735, 0.2773, 0.5223], ["N", 0.1665, 0.9743, 0.9431], ["Si", 0.0397, 0.721, 0.9084], ["N", 0.3016, 0.0548, 0.6098], ["Si", 0.5415, 0.2231, 0.6287], ["Si", 0.9882, 0.1499, 0.9269], ["N", 0.0271, 0.3198, 0.6319], ["Si", 0.795, 0.6593, 0.8984], ["N", 0.9585, 0.0231, 0.8412], ["Si", 0.7009, 0.3946, 0.6511], ["N", 0.3148, 0.6506, 0.6524], ["N", 0.5016, 0.4122, 0.5236], ["N", 0.2459, 0.2776, 0.6499], ["Si", 0.9478, 0.8679, 0.696], ["N", 0.583, 0.1535, 0.9897], ["N", 0.5662, 0.4555, 0.7162], ["N", 0.9129, 0.1269, 0.7645], ["N", 0.7715, 0.105, 0.704], ["Si", 0.3173, 0.7847, 0.635], ["N", 0.2083, 0.0794, 0.6754], ["Si", 0.088, 0.0212, 0.662], ["N", 0.7903, 0.21, 0.4942], ["N", 0.5805, 0.1851, 0.5305], ["N", 0.0242, 0.7856, 0.9549], ["N", 0.4826, 0.1103, 0.7623], ["Si", 0.8039, 0.7083, 0.7265], ["N", 0.9005, 0.5101, 0.8203], ["N", 0.1124, 0.4908, 0.8531], ["N", 0.6946, 0.8008, 0.7354], ["N", 0.7327, 0.6276, 0.8516], ["Si", 0.371, 0.6898, 0.6973], ["Si", 0.9349, 0.0747, 0.5855], ["Si", 0.3635, 0.081, 0.5654], ["Si", 0.5987, 0.0756, 0.5623], ["Si", 0.0435, 0.3884, 0.7354], ["Si", 0.2952, 0.1483, 0.6442], ["N", 0.4118, 0.5314, 0.5981], ["Si", 0.7382, 0.8456, 0.6371], ["N", 0.7385, 0.0234, 0.8728], ["N", 0.3556, 0.4459, 0.6821], ["N", 0.2412, 0.7299, 0.8203], ["Si", 0.5956, 0.6032, 0.9342], ["N", 0.4709, 0.3328, 0.7749], ["Si", 0.156, 0.4713, 0.8049], ["N", 0.1276, 0.1442, 0.7478], ["Si", 0.9512, 0.8872, 0.8461], ["Si", 0.276, 0.3307, 0.9444], ["N", 0.4284, 0.1956, 0.6568], ["N", 0.8312, 0.8408, 0.8226]]}, "definitions": "The barrier for holes is the channel's valence edge less the insulator's, and that for electrons is the insulator's conduction edge less the channel's. By our own rule, the glass's valence edge passes over one filled level for every 20 anions, which in oxides usually puts it 0.2 to 0.7 eV under the highest, and with nitrogen can put it further. Its conduction edge passes over up to as many empty levels that are spread over fewer than ten atoms.", "notes_on_the_results": {"why_null": "Most of this design's stacks have no gap, so charge can cross their interfaces and pin the line-up. The mean barriers are left null, as are those of each stack with no gap."}, "run_times": ["r²SCAN and HSE06 on the channel's crystal in our DFT code (8 atoms): 64 s on 16 vCPUs (AMD EPYC).", "melt, quench and vibrations of the glass with PET-MAD, 6 runs (133 atoms): 1,193 to 2,616 s each on 4 vCPUs (AMD EPYC, Intel Xeon).", "r²SCAN relaxation of the glass in our DFT code, 4 runs (133 atoms): 79 to 290 s each on 16 vCPUs (AMD EPYC, Intel Xeon).", "levels of the glass in our DFT code, once with HSE06 and twice with dielectric-dependent PBE0, 4 runs (133 atoms): 159 to 554 s each on 16 vCPUs (AMD EPYC).", "r²SCAN relaxation of the glass in our DFT code, with no result, 2 runs: 426 to 489 s each on 16 vCPUs (AMD EPYC, Intel Xeon).", "melt and quench of the insulator on the channel with PET-MAD, 10 runs (299 atoms): 1,429 to 2,260 s each on 16 vCPUs (AMD EPYC).", "r²SCAN relaxation of the stack in our DFT code, 10 runs (299 atoms): 263 to 750 s each on 16 vCPUs (AMD EPYC, Intel Xeon)."]}